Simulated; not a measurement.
{"formula": "Sc3Co2Ga4", "space_group": "C2/m", "property": "Bader charges", "method": {"name": "r²SCAN, with Bader's analysis of the density", "program": "our DFT code", "known_error": "In our tests on over 100 crystals, our DFT code's and VASP's mean charges of an element differed by 0.01 e in the median, and by about 0.3 e at most, in perchlorates, where our DFT code's match a calculation with all the electrons."}, "notes": ["Sites are numbered by element in the order of the structure's list, and are given only where an element's atoms differ by 0.05 e or more.", "A Bader charge is not an oxidation state: in a salt it's usually smaller, and in an alloy it also counts how the atoms share the space.", "Our own script averages the atoms' charges, and gives any maximum of the density on a bond between two like atoms of a non-metal or metalloid to those atoms.", "Electrons between the atoms, as in an electride, count as an atom's unless the density has a maximum there.", "The remaining notes are on the crystal's structure and ground state.", "r²SCAN puts the magnetic metals Cr, Fe and Co too low in energy beside many of their compounds, so one that has been made can seem unstable, most of all where that element is among its competing phases.", "r²SCAN can give a metal moments that are too large, or that the real one lacks, and can choose the wrong order."], "caution": "The crystal's structure or ground state is in some doubt; see the notes after the results.", "values": {"mean_charges_e": {"Sc": 1.55, "Co": -0.7, "Ga": -0.81}, "charges_of_unlike_sites_e": {"Ga1": -0.66, "Ga2": -0.97}, "mean_basin_volumes_Å3": {"Sc": 11.7, "Co": 16.7, "Ga": 20.9}}, "structure": {"cell": {"a": 10.009, "b": 4.122, "c": 7.845, "beta": 109.78}, "sites": [["Sc", "2a", 0, 0, 0], ["Sc", "4i", 0.3629, 0, 0.3174], ["Co", "4i", 0.3217, 0, 0.6473], ["Ga", "4i", 0.0881, 0, 0.4048], ["Ga", "4i", 0.2814, 0, 0.9269]], "relaxed_in": "r²SCAN", "starting_structure": "a calculated one from the Alexandria database"}, "ground_state": {"method": "r²SCAN", "program": "our DFT code", "energy_above_hull_meV_per_atom": 59, "magnetic_order": "antiferromagnetic"}, "notes_on_the_results": {"notes": ["The remaining notes are on the crystal's structure and ground state.", "In its magnetic order, a distortion shifts atoms by up to 0.03 Å, which is averaged out in the structure that is given."]}, "run_times": {"this_property": ["Our DFT code, r²SCAN single point with Bader charges (18 atoms, 324 k-points, spin-polarised): 97 s on 16 vCPUs (AMD EPYC)."]}}